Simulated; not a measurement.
{"formula": "Cu14Sc14O37", "space_group": "P1", "property": "a calculation that gave no result", "of": {"calculation": "a calculation under pressure"}, "method": {"name": "a calculation under pressure, for the crystal as relaxed in r²SCAN", "program": "The DFT code for the ground state"}, "notes": ["The remaining notes are on the crystal's structure and ground state.", "Without a U, r²SCAN can turn an insulating oxide or halide with moments into a metal.", "r²SCAN can give a metal moments that are too large, or that the real one lacks, and can choose the wrong order."], "caution": "Some of these results are doubtful; see the notes after them.", "structure": {"cell": {"a": 5.921, "b": 6.729, "c": 39.186, "alpha": 88.2, "beta": 86.64, "gamma": 73.57}, "sites": [["Cu", "1a", 0, 0, 0], ["Cu", "1a", 0, 0.4999, 0], ["Cu", "1a", 0.089, 0.6968, 0.0728], ["Cu", "1a", 0.09, 0.1978, 0.0727], ["Cu", "1a", 0.1811, 0.8959, 0.1454], ["Cu", "1a", 0.1853, 0.3913, 0.1467], ["Cu", "1a", 0.2394, 0.1291, 0.215], ["Cu", "1a", 0.2387, 0.6068, 0.2176], ["Cu", "1a", 0.2638, 0.3436, 0.2873], ["Cu", "1a", 0.2663, 0.8434, 0.2883], ["Cu", "1a", 0.3432, 0.0729, 0.3534], ["Cu", "1a", 0.3435, 0.5715, 0.3533], ["Cu", "1a", 0.4556, 0.2769, 0.4334], ["Cu", "1a", 0.4558, 0.7771, 0.4333], ["Cu", "1a", 0.5096, 0.0014, 0.4994], ["Cu", "1a", 0.5096, 0.5015, 0.4994], ["Cu", "1a", 0.563, 0.2259, 0.5664], ["Cu", "1a", 0.5631, 0.7258, 0.5665], ["Cu", "1a", 0.6384, 0.4437, 0.6427], ["Cu", "1a", 0.6384, 0.9429, 0.6431], ["Cu", "1a", 0.6763, 0.1688, 0.7139], ["Cu", "1a", 0.6772, 0.6743, 0.7129], ["Cu", "1a", 0.7389, 0.3883, 0.7767], ["Cu", "1a", 0.7468, 0.8811, 0.7847], ["Cu", "1a", 0.8166, 0.6084, 0.8541], ["Cu", "1a", 0.8189, 0.1028, 0.8552], ["Cu", "1a", 0.9101, 0.8021, 0.9274], ["Cu", "1a", 0.9109, 0.3032, 0.9273], ["Sc", "1a", 0.0227, 0.1299, 0.4617], ["Sc", "1a", 0.0227, 0.6301, 0.4616], ["Sc", "1a", 0.11, 0.0822, 0.6061], ["Sc", "1a", 0.1103, 0.5819, 0.6061], ["Sc", "1a", 0.1621, 0.3056, 0.6765], ["Sc", "1a", 0.1628, 0.8061, 0.6765], ["Sc", "1a", 0.1729, 0.5368, 0.7489], ["Sc", "1a", 0.1784, 0.035, 0.7493], ["Sc", "1a", 0.2472, 0.7561, 0.8211], ["Sc", "1a", 0.2977, 0.2401, 0.8187], ["Sc", "1a", 0.321, 0.9649, 0.8934], ["Sc", "1a", 0.4106, 0.4404, 0.8897], ["Sc", "1a", 0.412, 0.1636, 0.9655], ["Sc", "1a", 0.4988, 0.6386, 0.9621], ["Sc", "1a", 0.5011, 0.3613, 0.0378], ["Sc", "1a", 0.5881, 0.5594, 0.1102], ["Sc", "1a", 0.5881, 0.8363, 0.0345], ["Sc", "1a", 0.6791, 0.0351, 0.1065], ["Sc", "1a", 0.7028, 0.7582, 0.1803], ["Sc", "1a", 0.7507, 0.4818, 0.2509], ["Sc", "1a", 0.7526, 0.245, 0.1787], ["Sc", "1a", 0.758, 0.9805, 0.251], ["Sc", "1a", 0.7663, 0.2181, 0.3232], ["Sc", "1a", 0.7677, 0.7177, 0.3233], ["Sc", "1a", 0.9004, 0.4229, 0.3925], ["Sc", "1a", 0.9011, 0.9231, 0.3924], ["Sc", "1a", 0.9954, 0.3734, 0.5367], ["Sc", "1a", 0.9955, 0.8732, 0.5368], ["O", "1a", 0.0228, 0.1486, 0.3627], ["O", "1a", 0.0233, 0.6478, 0.3626], ["O", "1a", 0.0413, 0.2379, 0.9821], ["O", "1a", 0.0487, 0.9596, 0.0907], ["O", "1a", 0.0648, 0.3082, 0.7782], ["O", "1a", 0.0755, 0.8057, 0.776], ["O", "1a", 0.1293, 0.4355, 0.0545], ["O", "1a", 0.1305, 0.3587, 0.4312], ["O", "1a", 0.1306, 0.8588, 0.4313], ["O", "1a", 0.1362, 0.044, 0.8467], ["O", "1a", 0.145, 0.5111, 0.8493], ["O", "1a", 0.1478, 0.1489, 0.1671], ["O", "1a", 0.1838, 0.0811, 0.5108], ["O", "1a", 0.1838, 0.5812, 0.5107], ["O", "1a", 0.2197, 0.6313, 0.1279], ["O", "1a", 0.2306, 0.2511, 0.9186], ["O", "1a", 0.2391, 0.7039, 0.9216], ["O", "1a", 0.2446, 0.3036, 0.5781], ["O", "1a", 0.2446, 0.8037, 0.5782], ["O", "1a", 0.3189, 0.449, 0.9914], ["O", "1a", 0.3223, 0.0216, 0.649], ["O", "1a", 0.3226, 0.5211, 0.6489], ["O", "1a", 0.3289, 0.9018, 0.9943], ["O", "1a", 0.3524, 0.2498, 0.7203], ["O", "1a", 0.3547, 0.7505, 0.7196], ["O", "1a", 0.3655, 0.3207, 0.3354], ["O", "1a", 0.3657, 0.8203, 0.336], ["O", "1a", 0.4071, 0.6462, 0.0643], ["O", "1a", 0.4166, 0.964, 0.7909], ["O", "1a", 0.4186, 0.0995, 0.0671], ["O", "1a", 0.4205, 0.4684, 0.7899], ["O", "1a", 0.4207, 0.0317, 0.455], ["O", "1a", 0.4207, 0.5317, 0.4549], ["O", "1a", 0.4916, 0.703, 0.8608], ["O", "1a", 0.5004, 0.1591, 0.8614], ["O", "1a", 0.5001, 0.8413, 0.1382], ["O", "1a", 0.5116, 0.2952, 0.1391], ["O", "1a", 0.5536, 0.5335, 0.2069], ["O", "1a", 0.5598, 0.0433, 0.2081], ["O", "1a", 0.5815, 0.9005, 0.9329], ["O", "1a", 0.584, 0.2664, 0.2758], ["O", "1a", 0.5852, 0.769, 0.2756], ["O", "1a", 0.5927, 0.3538, 0.9357], ["O", "1a", 0.5966, 0.4718, 0.5438], ["O", "1a", 0.5966, 0.9715, 0.5439], ["O", "1a", 0.6657, 0.4883, 0.354], ["O", "1a", 0.6662, 0.9885, 0.3541], ["O", "1a", 0.671, 0.0982, 0.0057], ["O", "1a", 0.681, 0.551, 0.0086], ["O", "1a", 0.7611, 0.2959, 0.0783], ["O", "1a", 0.7631, 0.1277, 0.7609], ["O", "1a", 0.7692, 0.6379, 0.7596], ["O", "1a", 0.7697, 0.7487, 0.0814], ["O", "1a", 0.7732, 0.1994, 0.4218], ["O", "1a", 0.7733, 0.6996, 0.4218], ["O", "1a", 0.7814, 0.3673, 0.8723], ["O", "1a", 0.8362, 0.4217, 0.4879], ["O", "1a", 0.8362, 0.9217, 0.488], ["O", "1a", 0.8498, 0.8509, 0.8342], ["O", "1a", 0.8554, 0.488, 0.151], ["O", "1a", 0.8622, 0.9564, 0.154], ["O", "1a", 0.8704, 0.5644, 0.9455], ["O", "1a", 0.889, 0.1444, 0.5665], ["O", "1a", 0.8891, 0.6443, 0.5665], ["O", "1a", 0.9207, 0.6918, 0.2241], ["O", "1a", 0.9237, 0.196, 0.2271], ["O", "1a", 0.9392, 0.4274, 0.2955], ["O", "1a", 0.942, 0.9258, 0.2958], ["O", "1a", 0.9516, 0.0403, 0.9096], ["O", "1a", 0.9521, 0.8665, 0.6337], ["O", "1a", 0.9525, 0.366, 0.6337], ["O", "1a", 0.9584, 0.7621, 0.0179], ["O", "1a", 0.9946, 0.0937, 0.701], ["O", "1a", 0.9961, 0.5933, 0.7004]], "relaxed_in": "r²SCAN", "starting_structure": "a calculated one from the Materials Project"}, "ground_state": {"method": "r²SCAN", "program": "dft", "energy_above_hull_meV_per_atom": 79, "magnetic_order": "ferrimagnetic", "kind_of_order_is_decided_in_this_method": false}, "notes_on_the_results": {"notes": ["Those differ slightly, which adds to the error of any difference between the runs, and can by itself fail a check.", "A strained cell's calculation didn't finish.", "The remaining notes are on the crystal's structure and ground state.", "The crystal's relaxation began in space group Cm with 65 atoms in the primitive cell, and didn't keep that symmetry.", "The magnetic order is undecided, since the lowest states are too close to rank with confidence.", "Against the structure on which the magnetic orders were first compared, the lowest one's relaxation shifts atoms by up to 0.81 Å."]}, "run_times": {"this_calculation": ["r²SCAN relaxation in a fixed cell (130 atoms, 70 k-points, spin-polarised, 3 steps): 10 h on 32 vCPUs (Intel Xeon).", "r²SCAN relaxation in a fixed cell, 3 runs (130 atoms, 70 k-points, spin-polarised): from 68 min to 82 min (both of those: 8 steps) on 32 vCPUs (Intel Xeon), summing to 3.6 h.", "r²SCAN relaxation in a fixed cell, unfinished (130 atoms, 70 k-points, spin-polarised): 14 h on 32 vCPUs (Intel Xeon).", "Together these used 908 vCPU-hours."]}}